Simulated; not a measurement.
{"material": "amorphous SiO₂/largely crystalline HfO₂ with an oxide layer of 75% Ta and 25% Dy", "family": "dipole layers between amorphous silica and largely crystalline hafnia", "design": {"dopant": "Dy", "codopant": "Ta", "share": 75}, "added_cations_1e14_per_cm2": {"Dy": 1.81, "Ta": 5.44}, "method": "Learned potentials made this structure. NEP89 quenched the two films, and PET-MAD relaxed them, and then, with every mass set to 25 u, melted the middle of the stack at 5000 K, held it at 3200 K for 4.5 ps, cooled it to 1400 K in 9 ps and then to 100 K, and relaxed it. r²SCAN in our DFT code at 500 eV (PAW, Γ point, dipole correction) then relaxed it for up to 12 steps, towards 0.12 eV/Å. Atoms tagged 0 stayed where the potentials put them, and those tagged 2 moved as one body. The undoped stacks' and crystalline oxides' values were calculated beforehand in our DFT code, with the same PAW files. A threshold shift is the vacuum step of a blank, which is the same stack with a layer of HfO₂, less this stack's. The learned potential is poor for open 4f shells, so it melted Y in place of Dy, and only the DFT relaxation tells the two apart. There Dy is trivalent, with its 4f electrons held in the core, so their levels are left out of the gap.", "check_against_measurements": "This method missed its check: for six elements, differences between mean shifts were 0.32 V off, where 0.25 was allowed and predicting no change gives 0.44. That supports a large change's direction, and not its size. The other quantities are unchecked. Measured with Dy alone, in other stacks: about −0.25 V from a 1 nm cap, of which an unknown share reached the interface (Van Elshocht et al., Journal of Vacuum Science and Technology B 27, 209, 2009).", "limits": "There is no silicon channel, gate metal or fixed charge, and the layer was put at the interface by hand. The potentials have no explicit long-range electrostatics. PET-MAD's energies favour large dipoles more than r²SCAN's do, so it probably exaggerates differences between layers. The slab's free faces can set its gap. The melt's height is fixed by an assumed volume for each oxide, which the added thickness mostly repeats.", "note": "This is one small glass. Its step scatters from glass to glass by 0.6 to 1.2 V, depending on the layer, so only the mean of many is a prediction. A state's shares are as our DFT code divides it among the atoms, and another division would give other shares.", "caution": "Some of these results are doubtful; see the notes after them.", "zero_of_the_shifts": "The blank only adds HfO₂ to HfO₂, which should shift nothing, yet its vacuum step lies 0.26 ± 0.05 V from that of the stack with no layer, for an unknown cause. So the zero of these shifts is unsure by about that much, and those from the blank were mostly more negative than the measured ones. This layer's mean shift is negative from the blank and positive from the stack with no layer, so the calculation doesn't show which way it moves a threshold.", "threshold_shift_of_all_cells_V": {"mean": -0.129, "standard_error": 0.079, "cells": 127, "mean_from_the_stack_with_no_layer": 0.136}, "r2SCAN": {"vacuum_step_hafnia_less_silica_eV": -1.707, "slab_gap_eV": 4.099, "highest_filled_state_shares": {"Si": 0.01, "O": 0.96, "Hf": 0.01, "Dy": 0.0, "Ta": 0.02}, "lowest_empty_state_shares": {"Si": 0.01, "O": 0.34, "Hf": 0.07, "Dy": 0.02, "Ta": 0.57}, "threshold_shift_V": -0.375, "largest_force_left_eV_per_angstrom": 0.074, "dopants": {"Dy": {"effective_coordination_number": 5.24, "oxygen_bond_angstrom": 2.302, "share_of_its_oxygens_on_Si": 0.25, "share_of_its_oxygens_on_Hf": 0.5}, "Ta": {"effective_coordination_number": 4.78, "oxygen_bond_angstrom": 1.932, "share_of_its_oxygens_on_Si": 0.28, "share_of_its_oxygens_on_Hf": 0.44}}, "Si_O_Si_bridges": 44, "oxygens_on_one_Si": 8, "O_O_bonds": 0}, "structure_from_the_learned_potentials": {"cell_angstrom": [10.5, 10.5, 30.0], "elements": "Si Si Si O O Si O Si O O O O O Si O Si O Si O O O Si O O Si O O O O O Si Si Si O Si Si O Si O O O O Si O Si O O O O O Si Si O O O Si Si O O O Si O O Si O O O O O O O O Hf O O O Hf O O O O O O O O O O O Hf Hf O O O O Hf O Hf Hf Hf Hf Hf O O O O Hf O Hf O Hf Hf O O O O Hf O O Hf O Hf Hf Hf O O Hf Hf O Hf Hf O O O O Hf O O O O O O O O O O O Dy Dy O O Ta O O O Ta O O O O O O Ta O O O Ta O Ta Ta O", "tags": "10000010011110101010001000001111110011000001101000111111111011110110100012221221221222211111122111212121121212221121112221122111221221211122122111111111111111111111111111", "positions_angstrom": [[4.548, 6.497, 12.101], [4.351, 6.326, 9.005], [2.448, 8.462, 8.156], [2.838, 4.144, 6.316], [7.627, 9.33, 5.459], [5.653, 1.527, 7.906], [5.303, 0.581, 9.152], [7.677, 0.293, 6.153], [6.146, 0.677, 6.586], [7.45, 4.158, 12.034], [8.999, 6.225, 12.368], [3.985, 6.445, 10.579], [4.204, 7.896, 12.917], [7.079, 5.138, 6.259], [7.06, 2.126, 13.816], [1.261, 4.443, 6.566], [2.131, 3.778, 10.427], [0.442, 7.311, 6.507], [4.09, 9.712, 11.133], [1.574, 8.473, 6.773], [0.241, 3.421, 5.765], [9.214, 2.897, 6.081], [10.102, 6.302, 18.895], [8.537, 1.519, 5.422], [8.112, 7.9, 6.089], [5.745, 7.101, 8.847], [7.882, 7.853, 7.71], [10.353, 6.924, 7.958], [10.035, 3.607, 10.314], [0.894, 1.6, 11.345], [0.225, 7.344, 9.524], [9.916, 2.108, 10.938], [9.782, 7.696, 12.204], [0.689, 5.968, 10.237], [7.291, 6.694, 8.699], [4.309, 4.074, 6.995], [5.791, 10.234, 13.061], [6.507, 0.629, 14.228], [3.362, 9.729, 8.504], [4.557, 2.524, 7.307], [8.149, 4.062, 5.697], [8.451, 0.153, 7.571], [8.473, 1.536, 8.439], [9.152, 1.189, 9.859], [3.927, 0.06, 9.774], [7.405, 5.312, 7.85], [1.437, 8.399, 9.411], [3.285, 7.091, 8.071], [7.002, 2.208, 8.509], [9.685, 7.836, 5.654], [4.36, 9.53, 12.721], [7.604, 5.747, 11.681], [9.717, 8.041, 10.588], [3.093, 2.68, 12.538], [7.828, 6.212, 10.134], [8.128, 3.106, 13.078], [2.318, 2.342, 11.144], [9.07, 2.082, 12.288], [1.805, 6.059, 15.103], [4.376, 4.826, 8.429], [2.846, 4.067, 13.391], [6.166, 6.374, 12.125], [1.701, 1.646, 15.67], [0.813, 4.443, 9.772], [0.984, 4.418, 8.186], [3.121, 1.392, 10.147], [3.28, 10.152, 13.791], [9.368, 2.627, 7.679], [7.165, 7.218, 15.022], [7.318, 6.586, 5.524], [1.026, 5.926, 5.928], [5.529, 4.662, 6.069], [1.06, 10.0, 20.444], [3.717, 6.377, 22.755], [6.204, 1.131, 24.514], [3.717, 9.877, 22.757], [6.36, 2.844, 20.394], [6.246, 6.378, 22.558], [0.999, 6.373, 22.579], [5.097, 4.672, 20.983], [6.203, 4.629, 24.512], [3.405, 1.124, 24.575], [5.016, 1.166, 20.842], [8.644, 8.125, 24.578], [0.959, 4.624, 24.535], [6.204, 8.134, 24.508], [8.973, 2.87, 22.763], [10.04, 3.103, 18.845], [6.417, 9.881, 20.397], [4.028, 8.133, 18.58], [5.114, 8.143, 20.807], [10.262, 4.574, 20.969], [1.223, 4.33, 13.322], [6.246, 9.884, 22.554], [2.256, 6.375, 24.158], [7.709, 8.174, 20.623], [0.926, 6.222, 20.451], [8.722, 4.731, 18.692], [10.091, 1.122, 23.058], [8.867, 1.06, 19.046], [7.497, 9.876, 24.142], [2.785, 4.449, 17.656], [1.0, 9.876, 22.577], [5.626, 8.016, 17.24], [2.614, 9.614, 19.259], [2.255, 2.873, 24.158], [5.238, 5.285, 16.314], [10.088, 4.622, 23.06], [7.526, 4.579, 20.285], [7.497, 6.375, 24.145], [2.256, 9.875, 24.158], [8.973, 9.873, 22.761], [0.11, 8.114, 20.838], [1.758, 2.03, 18.543], [6.248, 2.874, 22.555], [0.951, 2.826, 20.436], [2.284, 1.209, 20.768], [7.588, 6.594, 18.717], [7.496, 2.872, 24.144], [3.404, 8.125, 24.574], [4.835, 4.627, 23.039], [3.753, 4.885, 19.436], [6.445, 6.488, 20.462], [1.001, 2.869, 22.576], [3.719, 2.876, 22.759], [8.972, 8.22, 18.963], [3.664, 0.979, 19.23], [7.73, 9.925, 18.791], [4.834, 8.129, 23.036], [4.836, 1.127, 23.038], [9.752, 6.68, 14.947], [0.96, 8.126, 24.535], [8.643, 4.622, 24.576], [7.374, 2.512, 18.493], [10.089, 8.125, 23.06], [4.832, 3.093, 18.986], [10.204, 1.144, 20.804], [10.233, 9.886, 18.941], [0.96, 1.126, 24.535], [8.646, 1.121, 24.577], [5.033, 9.988, 18.908], [8.974, 6.374, 22.766], [3.403, 4.626, 24.573], [8.494, 8.009, 16.964], [9.672, 1.314, 17.063], [7.55, 1.173, 20.652], [1.705, 8.272, 14.66], [5.889, 3.028, 16.925], [4.013, 1.521, 17.227], [10.429, 9.233, 15.332], [6.794, 6.694, 16.744], [3.352, 3.848, 14.921], [2.933, 9.651, 16.354], [3.757, 5.314, 12.866], [8.713, 8.615, 15.024], [3.22, 7.148, 16.957], [7.622, 4.749, 17.024], [8.815, 8.656, 13.09], [2.656, 6.768, 19.611], [0.769, 7.737, 12.8], [0.175, 4.12, 16.32], [0.622, 2.392, 17.05], [2.203, 4.408, 20.54], [7.617, 10.223, 14.978], [5.076, 6.308, 18.976], [3.384, 0.703, 15.624], [5.337, 1.135, 15.251], [10.491, 5.055, 14.656], [3.291, 5.434, 16.198], [8.999, 3.948, 14.154]]}, "structure_after_r2SCAN": {"cell_angstrom": [10.5, 10.5, 30.0], "elements": "Si Si Si O O Si O Si O O O O O Si O Si O Si O O O Si O O Si O O O O O Si Si Si O Si Si O Si O O O O Si O Si O O O O O Si Si O O O Si Si O O O Si O O Si O O O O O O O O Hf O O O Hf O O O O O O O O O O O Hf Hf O O O O Hf O Hf Hf Hf Hf Hf O O O O Hf O Hf O Hf Hf O O O O Hf O O Hf O Hf Hf Hf O O Hf Hf O Hf Hf O O O O Hf O O O O O O O O O O O Dy Dy O O Ta O O O Ta O O O O O O Ta O O O Ta O Ta Ta O", "tags": "10000010011110101010001000001111110011000001101000111111111011110110100012221221221222211111122111212121121212221121112221122111221221211122122111111111111111111111111111", "positions_angstrom": [[4.493, 6.474, 12.094], [4.351, 6.326, 9.005], [2.448, 8.462, 8.156], [2.838, 4.144, 6.316], [7.627, 9.33, 5.459], [5.653, 1.527, 7.906], [5.293, 0.588, 9.167], [7.677, 0.293, 6.153], [6.146, 0.677, 6.586], [7.395, 4.115, 11.802], [8.964, 6.199, 12.369], [3.96, 6.435, 10.566], [4.136, 7.876, 12.876], [7.079, 5.138, 6.259], [6.816, 2.169, 13.582], [1.261, 4.443, 6.566], [2.11, 3.795, 10.411], [0.442, 7.311, 6.507], [3.914, 9.737, 11.13], [1.574, 8.473, 6.773], [0.241, 3.421, 5.765], [9.214, 2.897, 6.081], [9.574, 6.594, 18.685], [8.537, 1.519, 5.422], [8.112, 7.9, 6.089], [5.745, 7.101, 8.847], [7.882, 7.853, 7.71], [10.353, 6.924, 7.958], [10.012, 3.613, 10.305], [0.866, 1.588, 11.3], [0.215, 7.351, 9.514], [9.887, 2.116, 10.935], [9.649, 7.767, 12.14], [0.656, 5.978, 10.244], [7.291, 6.694, 8.699], [4.309, 4.074, 6.995], [5.558, 10.275, 13.033], [6.246, 0.742, 14.144], [3.362, 9.729, 8.504], [4.557, 2.524, 7.307], [8.149, 4.062, 5.697], [8.451, 0.153, 7.571], [8.473, 1.536, 8.439], [9.129, 1.185, 9.863], [3.895, 0.085, 9.762], [7.405, 5.312, 7.85], [1.433, 8.396, 9.411], [3.285, 7.091, 8.071], [7.002, 2.208, 8.509], [9.685, 7.836, 5.654], [4.167, 9.51, 12.715], [7.545, 5.72, 11.636], [9.653, 8.052, 10.524], [3.011, 2.668, 12.516], [7.829, 6.253, 10.138], [7.973, 3.098, 12.94], [2.281, 2.343, 11.093], [9.034, 2.091, 12.287], [1.545, 6.145, 14.704], [4.376, 4.826, 8.429], [2.652, 4.089, 13.276], [6.114, 6.319, 12.126], [1.354, 1.675, 15.554], [0.788, 4.456, 9.767], [0.984, 4.418, 8.186], [3.096, 1.438, 10.067], [3.062, 10.075, 13.806], [9.368, 2.627, 7.679], [6.865, 7.404, 14.825], [7.318, 6.586, 5.524], [1.026, 5.926, 5.928], [5.529, 4.662, 6.069], [0.498, 10.309, 20.219], [3.093, 6.687, 22.516], [5.58, 1.441, 24.275], [3.093, 10.186, 22.518], [5.819, 3.158, 20.177], [5.622, 6.687, 22.318], [0.375, 6.683, 22.339], [4.497, 5.001, 20.757], [5.579, 4.938, 24.272], [2.78, 1.433, 24.336], [4.428, 1.487, 20.592], [8.02, 8.435, 24.338], [0.334, 4.934, 24.295], [5.58, 8.444, 24.268], [8.349, 3.18, 22.524], [9.635, 3.463, 18.523], [5.855, 10.159, 20.174], [3.439, 8.453, 18.158], [4.55, 8.446, 20.638], [9.666, 4.869, 20.699], [1.048, 4.352, 13.076], [5.622, 10.194, 22.314], [1.632, 6.684, 23.919], [7.142, 8.474, 20.437], [0.39, 6.516, 20.206], [8.21, 4.998, 18.581], [9.467, 1.432, 22.819], [8.325, 1.326, 18.802], [6.873, 10.185, 23.903], [2.311, 4.716, 17.425], [0.376, 10.185, 22.338], [5.135, 8.26, 16.925], [2.078, 9.887, 19.1], [1.631, 3.183, 23.918], [4.818, 5.548, 16.103], [9.464, 4.932, 22.821], [6.95, 4.891, 20.136], [6.872, 6.685, 23.906], [1.631, 10.184, 23.919], [8.349, 10.183, 22.522], [-0.483, 8.413, 20.591], [1.301, 2.289, 18.315], [5.624, 3.183, 22.316], [0.421, 3.128, 20.175], [1.712, 1.502, 20.562], [7.06, 6.88, 18.547], [6.872, 3.181, 23.905], [2.78, 8.434, 24.335], [4.211, 4.937, 22.799], [3.211, 5.22, 19.195], [5.846, 6.809, 20.238], [0.377, 3.178, 22.336], [3.095, 3.186, 22.52], [8.46, 8.495, 18.822], [3.111, 1.212, 19.019], [7.204, 10.197, 18.58], [4.21, 8.438, 22.797], [4.212, 1.436, 22.799], [9.503, 6.829, 14.897], [0.336, 8.436, 24.296], [8.018, 4.931, 24.336], [6.95, 2.88, 18.327], [9.465, 8.434, 22.821], [4.411, 3.512, 18.712], [9.626, 1.472, 20.541], [9.711, 10.174, 18.705], [0.336, 1.436, 24.296], [8.022, 1.431, 24.337], [4.503, 10.236, 18.675], [8.35, 6.684, 22.526], [2.779, 4.936, 24.334], [8.068, 8.24, 16.808], [9.162, 1.614, 16.832], [6.97, 1.456, 20.412], [1.476, 8.396, 14.687], [5.467, 3.356, 16.731], [3.654, 1.817, 17.066], [10.168, 9.371, 15.256], [6.381, 6.958, 16.539], [3.056, 3.875, 14.847], [2.73, 9.886, 16.462], [3.684, 5.288, 12.838], [8.467, 8.75, 14.901], [2.672, 7.392, 16.54], [7.175, 5.043, 16.86], [8.6, 8.689, 12.954], [2.072, 7.073, 19.266], [0.603, 7.801, 12.779], [-0.014, 4.263, 15.879], [0.182, 2.602, 16.781], [1.641, 4.729, 20.294], [7.393, 10.373, 14.874], [4.506, 6.663, 18.724], [3.1, 0.876, 15.533], [5.064, 1.305, 15.133], [10.196, 5.264, 14.255], [2.894, 5.583, 15.933], [8.703, 4.046, 14.018]]}, "notes_on_the_results": {"known_limit": "Where our DFT code holds a lanthanide's 4f shell in the core, it uses pslibrary's PAW files with an added f projector. That projector was set by agreement with VASP, so a repeat in VASP isn't wholly independent. "}, "run_times": ["melt and quench of 2 cells with the learned potential PET-MAD, 64 runs (170 atoms): 2,599 to 6,915 s each on 4 vCPUs (AMD EPYC, Intel Xeon).", "r²SCAN relaxation in our DFT code, 128 runs (170 atoms): 125 to 1,267 s each on 16 vCPUs (AMD EPYC, Intel Xeon).", "HSE06 single point in our DFT code, 4 runs (170 atoms): 543 to 1,200 s each on 16 vCPUs (AMD EPYC, Intel Xeon)."]}